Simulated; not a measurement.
{"formula": "Ca2TiIr4Ge3", "space_group": "P-4m2", "property": "Mössbauer parameters", "of": {"nucleus": "193Ir"}, "method": {"name": "r²SCAN", "program": "dft", "known_error": "These runs use's own PAW data, which differ from the ground state's."}, "notes": ["Spin–orbit coupling is left out, which can move the gradients at and beside Ir. In our tests it moved some heavy elements' by next to nothing, and Bi's in Bi₂Se₃ by over half.", "Where the asymmetry is near 1, the signs and Vzz's axis say little."], "structure": {"cell": {"a": 4.108, "c": 10.707}, "sites": [["Ca", "2g", 0, 0.5, 0.2612], ["Ti", "1a", 0, 0, 0], ["Ir", "1c", 0.5, 0.5, 0.5], ["Ir", "1d", 0, 0, 0.5], ["Ir", "2g", 0, 0.5, 0.8621], ["Ge", "1b", 0.5, 0.5, 0], ["Ge", "2g", 0, 0.5, 0.6274]], "relaxed_in": "r²SCAN", "starting_structure": "a calculated one from the Alexandria database"}, "values": {"sites": {"Ir1": {"isomer_shift_mm_per_s": -0.36, "quadrupole_splitting_mm_per_s": 3.19, "Vzz_1e21_V_per_m2": 20.7, "asymmetry": 0, "Vzz_axis": "along c"}, "Ir2": {"isomer_shift_mm_per_s": -0.38, "quadrupole_splitting_mm_per_s": 2.74, "Vzz_1e21_V_per_m2": 17.8, "asymmetry": 0, "Vzz_axis": "along c"}, "Ir3": {"isomer_shift_mm_per_s": 1.38, "quadrupole_splitting_mm_per_s": 4.65, "Vzz_1e21_V_per_m2": 27.3, "asymmetry": 0.82, "Vzz_axis": "at right angles to c"}}, "mean_isomer_shift_mm_per_s": 0.5}, "ground_state": {"method": "r²SCAN", "program": "dft", "energy_above_hull_meV_per_atom": 8, "magnetic_order": "none"}, "notes_on_the_results": {"notes": ["The parameters are for atoms at rest. Velocities are for the γ ray of 73 keV. The splitting has the sign of eQVzz, for the ground level's tabulated quadrupole moment Q of +751 mb (Stone, IAEA, INDC(NDS)-0833, 2021). A site's number counts its element's sites in the structure's order.", "By Löwdin's projections in the DFT code, Ir1's d orbitals hold 8.12 electrons, and dxy + dx²−y² − (dxz + dyz)/2 − dz² is −0.19, with z along the axis of Vzz; Ir2's d orbitals hold 8.12 electrons, and dxy + dx²−y² − (dxz + dyz)/2 − dz² is −0.19, with z along the axis of Vzz; Ir3's d orbitals hold 8.15 electrons, and dxy + dx²−y² − (dxz + dyz)/2 − dz² is −0.05, with z along the axis of Vzz. These counts move charge from anions to cations, so they compare only between sites with like neighbours, and to about 0.03 electron. A positive imbalance makes Vzz more positive, but uneven p orbitals, which aren't counted, often outweigh it.", "The isomer shift is against Ir metal, from the density at the nucleus by a straight line that is fitted to the measured shifts of 7 sites. So few sites make the known error itself unsure, and five of them are complex ions, which we calculated in salts of our own choice."]}, "run_times": {"this_property": ["r²SCAN single point with electric field gradients (10 atoms, 2,250 k-points): 76 s on 4 vCPUs (Intel Xeon).", "r²SCAN single point with electric field gradients on a coarser k-mesh as a check (10 atoms, 968 k-points): 76 s on 4 vCPUs (Intel Xeon).", "r²SCAN single point (10 atoms, 486 k-points): 42 s on 4 vCPUs (AMD EPYC).", "Together these used 13 vCPU-minutes."]}}